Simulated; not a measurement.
{"formula": "LiTl2RhBr6", "space_group": "P-3m1", "property": "phonon spectrum", "method": {"name": "harmonic phonons by finite displacements in r²SCAN+rVV10", "program": "The DFT code for the forces and phonopy 4.13 for the interpolation, with our own scripts for the force constants and sums", "known_error": "In our tests of r²SCAN on insulators without moments, the highest optical frequency at Γ, without any longitudinal shift, was typically 1.3% from the measured one (91 crystals) and the entropy at 298 K 1.2% (62), with nine in ten within about 6 and 4%, but one soft polar mode was 30% too low."}, "notes": ["The force constants are from frozen waves at 4 distinct wavevectors, on a superlattice that is at least 12 Å across.", "The LO–TO splitting is from Born charges and ε∞ found by perturbation theory with r²SCAN.", "The optical frequencies at Γ are without the shift of the longitudinal modes.", "The sums over the modes are given whether or not the crystal survives to each temperature, and leave out anharmonicity and thermal expansion.", "An instability between the calculated wavevectors could be missed, as could a weak one to a uniform strain.", "The Debye temperature is that of a Debye spectrum with the same mean frequency, and can lie far from the usual one, which rests on the sound waves.", "A negative frequency is an imaginary one.", "Wavevectors q are in the reciprocal axes of the conventional cell.", "The vibrations are calculated without spin–orbit coupling, which can shift them with such heavy atoms.", "The remaining notes are on the crystal's structure and ground state.", "In our tests on compounds of Rh, Ir, Pd, Pt or Au with oxygen or a halogen, the gap in r²SCAN+rVV10 was typically 30 to 50% narrower than HSE06's, which may itself be too wide.", "With spin–orbit coupling a gap in r²SCAN+rVV10 is usually too narrow, so it needn't be nearer the real one than the gap without."], "caution": "Some of these results are doubtful; see the notes after them.", "values": {"has_imaginary_modes": null, "highest_frequency_cm-1": 344, "optical_frequencies_at_gamma_cm-1": [5, 28, 28, 29, 29, 33, 44, 55, 55, 82, 100, 100, 102, 102, 114, 114, 128, 133, 173, 173, 198, 216, 216, 241, 259, 259, 313], "highest_longitudinal_frequency_at_gamma_cm-1": 344, "frequencies_at_zone_boundary_cm-1": {"M": [9, 22, 28, 30, 31, 33, 34, 38, 49, 62, 66, 69, 89, 95, 97, 102, 108, 114, 119, 125, 126, 173, 180, 192, 215, 217, 234, 256, 268, 309], "A": [17, 17, 26, 26, 29, 32, 32, 32, 35, 43, 43, 72, 78, 96, 96, 105, 107, 107, 116, 116, 141, 172, 172, 196, 232, 232, 248, 248, 254, 340], "L": [23, 26, 28, 30, 36, 38, 38, 40, 56, 62, 63, 65, 86, 92, 98, 100, 101, 114, 115, 124, 133, 172, 178, 191, 232, 235, 241, 244, 250, 318]}, "dispersion_cm-1": {"(ζ, 0, 0)": {"ζ = 0": [0, 0, 0, 5, 28, 28, 29, 33, 44, 55, 55, 62, 82, 101, 101, 102, 102, 114, 114, 128, 133, 173, 173, 198, 216, 217, 241, 259, 270, 313], "ζ = 1/4*": [-2, 17, 25, 26, 28, 30, 34, 38, 39, 57, 62, 63, 85, 98, 100, 102, 105, 114, 118, 127, 127, 173, 176, 195, 215, 217, 237, 257, 269, 311], "ζ = 1/2": [9, 22, 28, 30, 31, 33, 34, 38, 49, 62, 66, 69, 89, 95, 97, 102, 108, 114, 119, 125, 126, 173, 180, 192, 215, 217, 234, 256, 268, 309]}, "(ζ, ζ, 0)": {"ζ = 0": [0, 0, 0, 5, 28, 28, 29, 33, 44, 55, 55, 62, 82, 101, 101, 102, 102, 114, 114, 128, 133, 173, 173, 198, 216, 217, 241, 259, 270, 313], "ζ = 1/3*": [7, 23, 30, 30, 34, 34, 40, 45, 53, 53, 65, 65, 91, 98, 98, 104, 104, 119, 119, 119, 124, 177, 177, 191, 216, 216, 233, 262, 262, 309], "ζ = 1/2": [9, 22, 28, 30, 31, 33, 34, 38, 49, 62, 66, 69, 89, 95, 97, 102, 108, 114, 119, 125, 126, 173, 180, 192, 215, 217, 234, 256, 268, 309]}, "(0, 0, ζ)": {"ζ = 0": [0, 0, 0, 5, 28, 28, 29, 29, 33, 55, 55, 56, 82, 101, 101, 102, 102, 114, 114, 128, 133, 173, 173, 198, 216, 216, 252, 259, 259, 344], "ζ = 1/4*": [10, 10, 20, 24, 27, 27, 29, 29, 35, 51, 51, 61, 80, 97, 97, 105, 105, 115, 115, 116, 139, 172, 172, 197, 223, 223, 253, 255, 255, 342], "ζ = 1/2": [17, 17, 26, 26, 29, 32, 32, 32, 35, 43, 43, 72, 78, 96, 96, 105, 107, 107, 116, 116, 141, 172, 172, 196, 232, 232, 248, 248, 254, 340]}}, "density_of_states": {"bin_width_cm-1": 20, "percent_of_modes": [3, 22, 11, 5, 10, 14, 6, 0, 7, 3, 2, 6, 7, 2, 0, 2, 1, 0]}, "mean_frequency_cm-1": 117, "mean_frequency_by_element_cm-1": {"Li": 255, "Tl": 32, "Rh": 196, "Br": 109}, "debye_temperature_of_the_mean_frequency_K": 224, "widest_gap_cm-1": 38, "branch_groups": [{"branches": 12, "range_cm-1": [0, 72], "kinetic_energy_percent": {"Tl": 50, "Br": 45}}, {"branches": 9, "range_cm-1": [78, 141], "kinetic_energy_percent": {"Br": 96}}, {"branches": 2, "range_cm-1": [172, 180], "kinetic_energy_percent": {"Br": 99}}, {"branches": 1, "range_cm-1": [189, 198], "kinetic_energy_percent": {"Br": 100}}, {"branches": 5, "range_cm-1": [215, 271], "kinetic_energy_percent": {"Rh": 43, "Li": 39, "Br": 18}}, {"branches": 1, "range_cm-1": [309, 344], "kinetic_energy_percent": {"Li": 94}}], "zero_point_energy_meV_per_atom": 21.7, "vibrational_free_energy_meV_per_atom": {"50 K": 19, "100 K": 10, "200 K": -23, "298 K": -66, "600 K": -244, "1000 K": -539}, "vibrational_entropy_J_per_K_mol_atoms": {"50 K": 11.9, "100 K": 23.1, "200 K": 37.9, "298 K": 47.3, "600 K": 64.4, "1000 K": 77.1}, "isochoric_heat_capacity_J_per_K_mol_atoms": {"50 K": 13.1, "100 K": 19.1, "200 K": 23.0, "298 K": 24.0, "600 K": 24.7, "1000 K": 24.9}, "isochoric_specific_heat_at_298_K_J_per_g_K": 0.241, "mean_on_site_force_constant_N_per_m": {"Li": 28, "Tl": 14, "Rh": 274, "Br": 71}, "rms_displacement_along_one_axis_at_298_K_Å": null, "rms_displacement_along_one_axis_at_0_K_Å": null, "rms_displacement_by_axis_at_298_K_Å": null}, "structure": {"cell": {"a": 7.174, "c": 6.245}, "sites": [["Li", "1a", 0, 0, 0], ["Tl", "2d", "1/3", "2/3", 0.3038], ["Rh", "1b", 0, 0, 0.5], ["Br", "6i", 0.1641, 0.8359, 0.7296]], "relaxed_in": "r²SCAN+rVV10", "starting_structure": "a calculated one, made by putting other elements into a structure from the Materials Project or the Crystallography Open Database and relaxing it with the learned potential PET-OMat"}, "ground_state": {"method": "r²SCAN+rVV10", "program": "dft", "energy_above_hull_meV_per_atom": 4, "magnetic_order": "none"}, "notes_on_the_results": {"notes": ["No mode is imaginary at the wavevectors that were calculated. Between them the interpolation dips to 4i cm⁻¹ in a few modes, which is probably its own error. Calculated directly at q = (1/5, 0, 0), where it gave 3i, the lowest mode is 3 cm⁻¹.", "The mode of 5 cm⁻¹ at Γ is within the calculation's noise of zero, and so might be imaginary.", "The zone's boundary is listed only where a wave doubles the cell. The softest mode there has 66% of its kinetic energy on Br, 18% on Tl and 15% on Rh, and moves the atoms mostly along c.", "The displacements are unsettled and may be far off, and the sums at 50 to 200 K are less sure than the rest, since they rest on the longest waves, which the interpolation makes too soft.", "The dispersion's lines are in the reciprocal axes of the conventional cell, and run from Γ up to the wave that doubles the primitive cell. A point with * is interpolated, which is least sure for the lowest branches, and can make a real mode imaginary. At ζ = 0 the longitudinal modes have their shift for that direction. Here the interpolation may well make the lowest modes too soft."]}, "run_times": {"this_property": ["r²SCAN+rVV10 single point, 2 runs (10 atoms): 8 s (5×5×5 k-mesh) and 20 s (144 k-points) on 4 vCPUs (Intel Xeon).", "r²SCAN+rVV10 single point, 43 runs: from 6 s (10 atoms, 144 k-points) to 87 s (50 atoms, 25 k-points) on 16 vCPUs, summing to 19 min.", "r²SCAN DFPT permittivity and Born charges with their ground state (10 atoms, 80 k-points, further k-points of its own for the field's response): 11 s on 16 vCPUs (Intel Xeon).", "phonopy, phonon spectrum and thermal properties from given force constants (10 atoms): 4 s on 4 vCPUs (AMD EPYC).", "phonopy, phonon density of states from given force constants (10 atoms): 3 s on 4 vCPUs (AMD EPYC).", "phonopy, phonon dispersion from given force constants (10 atoms): 3 s on 4 vCPUs (AMD EPYC).", "Together these used 5.1 vCPU-hours."]}}